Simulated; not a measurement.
{"formula": "InAl3As4", "space_group": "P-43m", "property": "a dopant's or impurity's charge states, levels and formation energy", "of": {"defect": "interstitial Fe"}, "series": ["Guests between the atoms in InAl3As4 (P-43m)", "Fe between the atoms in different crystals"], "results": {"r²SCAN": {"method": {"name": "r²SCAN supercell at one k-point, searched from several starting structures in PBEsol, corrected for its size, and set against HSE06's band edges, with the energies of the states that are stable or nearly so from a larger supercell of 96 atoms", "program": "VASP 6.6.1 for the supercells and the alignment of the band edges, and our DFT code for the host's permittivities, gap in HSE06 and competing phases, with our own scripts for the search, the relaxations and the size correction", "known_error": "As it's run here, against 10 measured levels of interstitials (all in Si or Ge), this method was 0.08 eV off on average, or 7% of the gap (18% at worst), where guessing mid-gap is 27% off. Any that it didn't find in the gap (2) count as at its edge. That passed our mark. The tests of the method as it's run here weren't blind: the calculation, and our rules for which values count, were refined after results on those cases had been seen, though nothing was fitted to them. Formation energies were checked only for 8 interstitial 3d metals in Si, and were 0.43 eV (16%) from measured ones on average, and mostly too low.", "formation_energies": "They are VASP's, all lowered by 0.01 eV, which is our DFT code's difference from it on single points at a charge of +1, each with its own elements. That is because VASP's PAW files here are lighter."}, "values": {"host_band_gap_in_HSE06_eV": 2.15, "stable_charges": [2, 1, 0], "transition_levels": [{"charges": "+2/+1", "above_valence_band_eV": 0.58, "below_conduction_band_eV": 1.57}, {"charges": "+1/0", "above_valence_band_eV": 1.4, "below_conduction_band_eV": 0.75}], "formation_energy_with_fermi_level_at_valence_band_top_eV": {"+3": 0.68, "+2": 0.64, "+1": 1.22, "0": 2.62, "-1": 5.06, "-2": 7.44}, "formation_energy_with_fermi_level_in_mid_gap_eV": 2.29, "growth_for_these_energies": {"favours_the_defect": "most", "chemical_potentials_from_elements_at_0_K_eV": {"Fe": 0.0}, "in_equilibrium_with": ["elemental Fe"]}, "unpaired_electrons": {"+2": 4, "+1": 3, "0": 2}, "capture_of_a_carrier": {"charge_before": 0, "captures": "hole", "zero_phonon_line_eV": 1.4, "relaxation_energy_eV": 0.26, "mean_phonon_energy_meV": 34, "huang_rhys_factor": null, "classical_barrier_to_nonradiative_capture_eV": 1.28, "emission_peak_if_radiative_eV": 1.14, "emission_width_at_300_K_eV": 0.29}}, "bader_charges": {"method": "Bader's partition of r²SCAN's density in our DFT code, on VASP's structures and spins, in units of e. They are usually much smaller than formal charges.", "by_the_cell's_charge": {"+2": {"guest": 0.66, "nearest_neighbours": [{"element": "Al", "count": 6, "mean_charge": 2.09, "in_the_perfect_crystal": 2.09}, {"element": "As", "count": 4, "mean_charge": -1.75, "in_the_perfect_crystal": -1.78}]}, "+1": {"guest": 0.32, "nearest_neighbours": [{"element": "Al", "count": 2, "mean_charge": 2.07, "in_the_perfect_crystal": 2.09}, {"element": "As", "count": 4, "mean_charge": -1.77, "in_the_perfect_crystal": -1.78}]}, "0": {"guest": -0.19, "nearest_neighbours": [{"element": "Al", "count": 3, "mean_charge": 2.06, "in_the_perfect_crystal": 2.09}, {"element": "As", "count": 4, "mean_charge": -1.75, "in_the_perfect_crystal": -1.78}]}}}, "second_code": {"method": "Our DFT code repeated the stable states in r²SCAN as single points on VASP's structures and spins, with its own PAW files and its own energies of the elements. It then searched each for a lower electronic state, with the spin free and the atoms held. The structures, the band edges, any change in a larger supercell and any hydrogen-like estimate are taken from the first calculation, so those aren't checked.", "levels_above_valence_band": {"(+2/+1)": {"VASP_eV": 0.58, "dft_eV": 0.59, "difference_as_percent_of_the_gap": 0.7}, "(+1/0)": {"VASP_eV": 1.4, "dft_eV": 1.42, "difference_as_percent_of_the_gap": 0.7}}, "formation_energy_from_the_elements_in_mid_gap": {"VASP_eV": 2.3, "dft_eV": 2.29, "difference_as_percent": -0.5}, "search_by_charge": {"+2": "It found no state more than 0.05 eV lower.", "+1": "It found no state more than 0.05 eV lower.", "0": "It found no state more than 0.05 eV lower."}}}, "HSE06": {"method": {"name": "HSE06 supercell at one k-point, with the atoms relaxed from where r²SCAN left them after a search in PBEsol, and corrected for its size, with r²SCAN's changes of energy in a larger supercell of 96 atoms", "program": "Our DFT code, after the semilocal runs in VASP 6.6.1, with our own scripts for the search, the relaxations and the size correction", "known_error": "As it's run here, against 9 measured levels of interstitials (all in Si or Ge), this method was 0.13 eV off on average, or 12% of the gap (28% at worst), where guessing mid-gap is 26% off. Any that it didn't find in the gap (2) count as at its edge. That missed our pass mark, since it lacked over a fifth of the levels. It gave no value for 1 more. The tests of the method as it's run here weren't blind: the calculation, and our rules for which values count, were refined after results on those cases had been seen, though nothing was fitted to them."}, "values": {"host_band_gap_eV": 2.15, "stable_charges": [2, 1, 0], "transition_levels": [{"charges": "+2/+1", "above_valence_band_eV": 0.68, "below_conduction_band_eV": 1.47}, {"charges": "+1/0", "above_valence_band_eV": 1.8, "below_conduction_band_eV": 0.35}]}}, "DD-RSH-CAM": {"method": {"name": "DD-RSH-CAM supercell at one k-point, with the atoms relaxed from where r²SCAN left them after a search in PBEsol, and corrected for its size, with r²SCAN's changes of energy in a larger supercell of 96 atoms", "program": "Our DFT code, after the semilocal runs in VASP 6.6.1, with our own scripts for the search, the relaxations and the size correction", "known_error": "As it's run here, against 9 measured levels of interstitials (all in Si or Ge), this method was 0.23 eV off on average, or 20% of the gap (54% at worst), and mostly too high, where guessing mid-gap is 26% off. Any that it didn't find in the gap (2) count as at its edge. That missed our pass mark, since it lacked over a fifth of the levels. It gave no value for 1 more. The tests of the method as it's run here weren't blind: the calculation, and our rules for which values count, were refined after results on those cases had been seen, though nothing was fitted to them."}, "values": {"host_band_gap_eV": 2.26, "stable_charges": [2, 1, 0], "transition_levels": [{"charges": "+2/+1", "above_valence_band_eV": 1.48, "below_conduction_band_eV": 0.78}, {"charges": "+1/0", "above_valence_band_eV": 2.1, "below_conduction_band_eV": 0.16}]}}}, "formation_energy_from_the_elements_in_mid_gap": {"about": "The guest comes from its element at 0 K, and any atom that it replaces returns to its own, so no compound limits their chemical potentials. The Fermi level is in the middle of HSE06's gap, and each method has its own lowest charge there. The elements have r²SCAN's structures and magnetic orders in each method, but for weak moments and moves worth under 0.05 eV, and any change that r²SCAN found in a larger supercell is added in each. Unless it's noted otherwise, the r²SCAN and rev-vdW-DF2 values are VASP's, shifted by our DFT code's difference from it on single points in r²SCAN. The HSE06 value comes from the same code and supercells as its levels, with no dispersion forces. The rev-vdW-DF2 value comes from single points in VASP on r²SCAN's structures and spins, at each charge within 0.5 eV of the lowest in r²SCAN. HSE06's and rev-vdW-DF2's formation energies haven't been checked against measurements. HSE06's value rests on elemental Fe, and a hybrid is poorly suited to a magnetic metal.", "r²SCAN": {"program": "VASP, shifted towards our DFT code", "charge": 1, "energy_eV": 2.29}, "HSE06": {"program": "our DFT code", "charge": 1, "energy_eV": 1.77, "by_charge_with_fermi_level_at_valence_band_top_eV": {"+2": 0.01, "+1": 0.69, "0": 2.49}}, "rev-vdW-DF2": {"program": "VASP, shifted towards our DFT code", "charge": 1, "energy_eV": 2.51}, "agreement": {"on_the_sign": "they agree", "spread_eV": 0.74, "spread_as_percent_of_the_mean_size": 34}}, "explaining_quantities": {"about": "These are for the first supercell, and the charges that came out stable, except those whose energy is only an estimate. Each functional relaxes from the last one's structure, and stops once it's predicted to gain under 8 meV more (16 in r²SCAN, after its first step), so distances may be a few hundredths of an Å off its own minimum, or still the last one's. One k-point can split bonds that should be equal, by as much as 6% for a soft centre in a narrow gap, and so a splitting of that size doesn't show a real distortion. A guest's move off its site may be false too. Orbitals are Kohn–Sham ones at the supercell's one k-point, which misses the band edges, and count from that functional's own valence-band top with no correction for the cell's charge, so they aren't transition levels. The nearest atoms needn't all be bonded.", "host_band_edges_on_r²SCAN's_structure_with_the_mean_potentials_aligned": {"r²SCAN": {"valence_band_top_eV": 0.0, "conduction_band_bottom_eV": 1.87}, "HSE06": {"valence_band_top_eV": -0.21, "conduction_band_bottom_eV": 1.94}}, "host_static_permittivity_in_r²SCAN_principal_values": [11.2, 11.2, 11.2], "r²SCAN": {"moments_and_shares": "within VASP's atomic spheres", "by_charge": {"+2": {"nearest_atoms_Å": {"As": [2.45, 2.45, 2.47, 2.47], "Al": [2.95, 2.95, 2.96, 2.96, 2.97, 2.98]}, "largest_move_of_a_host_atom_Å": 0.16, "the_cell's_moment_μB": 4, "moment_on_the_guest_μB": 3.16, "highest_filled_orbital": {"eV": 0.17, "percent_on_the_guest": 80}, "lowest_empty_orbital": {"eV": 0.79, "percent_on_the_guest": 80}}, "+1": {"nearest_atoms_Å": {"As": [2.37, 2.41, 2.57, 2.65], "Al": [2.55, 2.85, 2.93]}, "largest_move_of_a_host_atom_Å": 0.19, "the_cell's_moment_μB": 3, "moment_on_the_guest_μB": 2.7, "highest_filled_orbital": {"eV": 0.61, "percent_on_the_guest": 74}, "lowest_empty_orbital": {"eV": 1.71, "percent_on_the_guest": 70}}, "0": {"nearest_atoms_Å": {"As": [2.41, 2.43, 2.43, 2.93], "Al": [2.5, 2.52, 2.54]}, "largest_move_of_a_host_atom_Å": 0.18, "the_cell's_moment_μB": 2, "moment_on_the_guest_μB": 2.17, "highest_filled_orbital": {"eV": 1.03, "percent_on_the_guest": 78}, "lowest_empty_orbital": {"eV": 2.15, "percent_on_the_guest": 13}}}}, "HSE06": {"moments_and_shares": "Hirshfeld's and Voronoi's, in our DFT code", "by_charge": {"+2": {"nearest_atoms_Å": {"As": [2.46, 2.47, 2.49, 2.5], "Al": [2.96, 2.96, 2.96, 2.97, 2.97, 2.98]}, "largest_move_of_a_host_atom_Å": 0.17, "the_cell's_moment_μB": 4, "moment_on_the_guest_μB": 3.35, "highest_filled_orbital": {"eV": -0.53, "percent_on_the_guest": 12}, "lowest_empty_orbital": {"eV": 1.67, "percent_on_the_guest": 53}}, "+1": {"nearest_atoms_Å": {"As": [2.38, 2.42, 2.59, 2.66], "Al": [2.56, 2.88, 2.92]}, "largest_move_of_a_host_atom_Å": 0.2, "the_cell's_moment_μB": 3, "moment_on_the_guest_μB": 2.75, "highest_filled_orbital": {"eV": 0.32, "percent_on_the_guest": 47}, "lowest_empty_orbital": {"eV": 2.3, "percent_on_the_guest": 12}}, "0": {"nearest_atoms_Å": {"As": [2.42, 2.43, 2.43, 2.95], "Al": [2.5, 2.52, 2.54]}, "largest_move_of_a_host_atom_Å": 0.18, "the_cell's_moment_μB": 2, "moment_on_the_guest_μB": 2.36, "highest_filled_orbital": {"eV": 1.23, "percent_on_the_guest": 44}, "lowest_empty_orbital": {"eV": 2.45, "percent_on_the_guest": 5}}}}, "DD-RSH-CAM": {"moments_and_shares": "Hirshfeld's and Voronoi's, in our DFT code", "by_charge": {"+2": {"nearest_atoms_Å": {"As": [2.5, 2.5, 2.52, 2.52], "Al": [2.97, 2.97, 2.97, 2.97, 2.98, 2.98]}, "largest_move_of_a_host_atom_Å": 0.18, "the_cell's_moment_μB": 4, "moment_on_the_guest_μB": 3.62, "highest_filled_orbital": {"eV": -0.58, "percent_on_the_guest": 1}, "lowest_empty_orbital": {"eV": 2.23, "percent_on_the_guest": 15}}, "+1": {"nearest_atoms_Å": {"As": [2.4, 2.43, 2.6, 2.67], "Al": [2.57, 2.89, 2.93]}, "largest_move_of_a_host_atom_Å": 0.21, "the_cell's_moment_μB": 3, "moment_on_the_guest_μB": 2.98, "highest_filled_orbital": {"eV": 0.56, "percent_on_the_guest": 49}, "lowest_empty_orbital": {"eV": 2.46, "percent_on_the_guest": 6}}, "0": {"nearest_atoms_Å": {"As": [2.46, 2.46, 2.46, 2.95], "Al": [2.55, 2.56, 2.57]}, "largest_move_of_a_host_atom_Å": 0.21, "the_cell's_moment_μB": 2, "moment_on_the_guest_μB": 2.86, "highest_filled_orbital": {"eV": 1.76, "percent_on_the_guest": 15}, "lowest_empty_orbital": {"eV": 2.51, "percent_on_the_guest": 5}}}}}, "structure": {"host": {"relaxed_in": "r²SCAN", "relaxed_by": "our DFT code", "cell": {"a": 5.781}, "sites": [["In", "1a", 0, 0, 0], ["Al", "3c", 0, 0.5, 0.5], ["As", "4e", 0.2605, 0.2605, 0.2605]], "starting_structure": "an ordered model of a disordered alloy, made by putting other elements into a structure from the Materials Project or the Crystallography Open Database and relaxing it with the learned potential PET-OMat"}, "defect_in_r²SCAN": {"supercell_vectors_Å": [[-5.781, -5.781, 5.781], [-5.781, 5.781, 5.781], [-5.781, 0.0, -11.561]], "the_16_nearest_atoms_from_the_guest_by_charge_Å": {"+2": [["As", -1.41, -1.42, -1.41], ["As", -1.41, 1.43, 1.41], ["As", 1.43, 1.43, -1.43], ["As", 1.44, -1.43, 1.42], ["Al", 0.02, 0.0, 2.95], ["Al", 2.95, 0.01, 0.0], ["Al", 0.0, 0.02, -2.96], ["Al", -2.96, 0.01, 0.0], ["Al", 0.01, -2.97, 0.01], ["Al", 0.0, 2.98, -0.01], ["As", 1.4, 1.4, 4.39], ["As", 1.41, 4.39, 1.4], ["As", -1.4, 1.4, -4.41], ["As", -1.4, 4.4, -1.41], ["As", -4.41, 1.4, -1.41], ["As", 1.39, -1.39, -4.41]], "+1": [["As", 1.07, 1.57, -1.42], ["As", 1.07, -1.48, 1.57], ["Al", 2.55, 0.02, 0.08], ["As", -1.77, -1.35, -1.29], ["As", -1.73, 1.39, 1.44], ["Al", -0.36, 0.04, -2.83], ["Al", -0.34, -2.91, 0.08], ["Al", -0.36, 2.98, 0.06], ["Al", -0.33, 0.02, 3.01], ["Al", -3.31, 0.03, 0.07], ["As", 4.05, -1.36, -1.31], ["As", 4.05, 1.41, 1.45], ["As", 1.03, -1.36, -4.3], ["As", 1.04, -4.38, -1.32], ["In", 2.53, -2.85, -2.8], ["As", 1.04, 4.42, 1.48]], "0": [["As", -1.9, -1.04, -1.05], ["As", 1.08, 1.9, -1.05], ["As", 1.07, -1.04, 1.92], ["Al", -0.27, -2.47, 0.3], ["Al", -0.29, 0.31, -2.48], ["Al", 2.5, 0.32, 0.32], ["As", -1.67, 1.7, 1.71], ["Al", -3.3, 0.37, 0.37], ["Al", -0.33, 3.33, 0.37], ["Al", -0.33, 0.37, 3.34], ["As", 1.07, -1.03, -4.03], ["As", 1.07, -4.04, -1.04], ["As", 4.06, -1.02, -1.03], ["In", 2.58, -2.54, -2.54], ["As", -1.66, -4.02, 1.69], ["As", -1.69, 1.72, -4.0]]}}}, "notes": {"on all the methods": ["Charges from +4 to −4 were calculated, in a supercell of 48 atoms whose images lie 10.0 Å apart. There, at one mean-value k-point, away from Γ, VASP relaxed 210 defect structures with PBEsol, and then, with r²SCAN, the best at each charge that the defect held. A relaxation stops, often at its first step in the second functional, once it is predicted to gain under 4 meV more in the first or 8 meV in the second (16 after its first step), and that gain is counted. One that runs out of steps may have up to 50 meV left. The size correction (after Kumagai and Oba) uses a static permittivity of 11.2. Of the structures in PBEsol, 120 began from random places, at charges of +3, +2, +1, 0 and −1. An earlier best structure at each such charge was also relaxed further in PBEsol, towards a tolerance of 0.2 meV. Where PBEsol left other forms near the best there, the lowest few were relaxed in r²SCAN too. Last, 14 in PBEsol began from the best structure of a nearby charge. That stage, with its finds carried to nearby charges, lowered the first supercell's own state by 0.11 eV at +2. Since the first supercell's size can decide between close structures, three more of them, at charges of +1 and 0, were relaxed in r²SCAN in a larger one too. No clearly lower state came of that.", "Only its likeliest places and some random ones were calculated, so a lower one may have been missed.", "A guest that takes a host atom's site, and leaves that atom between the others, can count as this defect too, but the search often misses such forms. The values aren't compared with those of the two as separate defects, which may cost less.", "Only the nearest neighbours are listed, so longer bonds may be left out.", "Every value leaves out spin–orbit coupling, which in r²SCAN narrows the host's gap by 0.10 eV (5%).", "The host was relaxed with its symmetry kept. On a coarser k-mesh that both codes took, VASP's gap with the supercell's PAW files differs from our DFT code's in HSE06 by +0.001 eV (+0.0%), and in DD-RSH-CAM by +0.015 eV (+0.7%).", "DD-RSH-CAM's share of exact exchange comes from the electronic permittivity in r²SCAN, and wasn't made self-consistent. Fitted to the screening in the random-phase approximation on r²SCAN's bands, its inverse range is 1.19 Å⁻¹.", "The search can still miss a lower structure. In 91 settled defects of a random sample, twelve further random starting structures at each charge that they held lowered the least energy at some Fermi level by over 0.1 eV in 11, in r²SCAN's first supercell. The median of those falls was 0.4 eV (17% of the gap), and the largest 1.9 eV. Counting unstable charges too, 27 of 424 states fell by over 0.1 eV. This record's search had one more round than was tested there, and how often that still misses a structure wasn't measured.", "At a charge of +2, the search's last stage replaced its earlier state, for a gain of under 0.5 eV. That earlier state could still be the lower in a larger supercell or a hybrid.", "To scale any error here, 0.1 eV is 4.6% of this crystal's gap in HSE06. The tests and other runs of ours that the methods' notes cite mostly used earlier builds of the programs."], "on r²SCAN": ["Aligned by the mean electrostatic potential, HSE06's valence-band top lies 0.21 eV below r²SCAN's, and its conduction-band bottom 0.07 eV above r²SCAN's, whose gap is 1.87 eV with the supercell's settings. Unless it is said below, a deep level stays put while those edges move, so its depth changes by that edge's shift.", "With r²SCAN, VASP also relaxed the states that are stable or nearly so in a larger supercell, of 96 atoms whose images lie 14.2 Å apart, and corrected them likewise. That changed their energies by −0.16 eV at +3, −0.05 eV at +2, +0.03 eV at +1, +0.02 eV at 0 and +0.02 eV at −1. The results include those changes, while the structures and the relaxation that follows a capture are the first cell's. Any other charge takes the change of the nearest one that was repeated. Counting from the valence-band top, the first cell alone gave (+2/+1) at 0.50 eV; (+1/0) at 1.41 eV.", "No negative state was found to be stable in the gap (though the crossing (0/−1) lies only 0.29 eV inside the conduction band).", "At a charge of +2, with four unpaired electrons and 89% of the atoms' spin on one Fe, it has 4 As at 2.46 Å and 6 Al at 2.95 to 2.98 Å. At a charge of +1, with three unpaired electrons and 95% of the atoms' spin on one Fe, it has 4 As at 2.37 to 2.65 Å and 2 Al at 2.55 to 2.85 Å. At a charge of 0, with two unpaired electrons and 96% of the atoms' spin on one Fe, it has 4 As at 2.41 to 2.93 Å and 3 Al at 2.50 to 2.54 Å.", "At a charge of 0 the defect can capture a hole from the valence-band top, which frees 1.40 eV. The atoms then move, by 4.4 amu^½ Å in mass-weighted distance, and give 0.26 eV to phonons, so the emission peaks at 1.14 eV. Of that relaxation, 0.06 eV is the correction for the cell's size, mostly for the ions' polarisation beyond it. The motion and its forces are only those within the cell. By the forces that set off that motion, the phonons' mean energy is 34 meV. That makes the band 0.22 eV wide at half its height in the cold, and 0.29 eV at 300 K. The two states' parabolas cross 1.3 eV up, which is the classical barrier to capture without light. Any error in HSE06's gap passes into these energies. Stiff modes rule the phonons' mean energy, and far softer ones the atoms' motion, so that Huang–Rhys factor can't be trusted. This isn't the light of a transition within Fe's own d or f shells, which wasn't calculated. In our tests of an earlier version of this method in GaN, emission peaks were 0.15 to 0.9 eV too low, or 4 to 26% of its gap.", "Where Fe has a partly filled d or f shell, its levels are less sure, since r²SCAN misplaces such a shell.", "With the Fermi level at the valence-band top, the formation energy is 10.45 eV at a charge of −3 and 14.00 eV at −4. By these runs those charges are never stable, and in a larger cell the defect may not keep them.", "No formation energy is given at a charge of +4, where the spin that lay lowest in PBEsol had some of its charge in a band, so that the one that was kept may be an excited state.", "The size correction reaches 1.6 eV in the first supercell, so the energy at a charge of +3 is less sure.", "The chemical potentials rest on energies at 0 K in r²SCAN, by our DFT code, of the elements, the host and any competing phases, each relaxed within its symmetry and searched for lower magnetic states in small cells. Those phases were picked from lists of known and predicted crystals by earlier calculations and learned potentials' estimates, so one may have been missed. Unmeasured cells that seem to be only the host with a little of the guest weren't counted."], "on HSE06": ["Our DFT code then relaxed the perfect cell and eleven of the defect's structures in HSE06, on the same lattice. The perfect cell's atoms moved by up to 0.01 Å, which gained 0.00 eV, and the defect's structures were given the same moves beforehand. The valence-band top and the gap of 2.15 eV are HSE06's by our DFT code for the crystal's own cell, whose atoms were relaxed likewise, but on a k-mesh and with its symmetry kept. That hardly changed the gap.", "At each structure's end our DFT code searched for a lower electronic state, with the net spin free. The atoms were held in that search, so it can miss a state that is lower only once they have moved. At a charge of −4 the state that counts is that search's, with opposed moments and no net spin, and lies 0.31 eV below the state with no net spin from which the search began, which is part of its gain on relaxing.", "With r²SCAN, VASP also relaxed the states that are stable or nearly so in a larger supercell, of 96 atoms whose images lie 14.2 Å apart, and corrected them likewise. That changed their energies by −0.16 eV at +3, −0.05 eV at +2, +0.03 eV at +1, +0.02 eV at 0 and +0.02 eV at −1. HSE06 wasn't run in that cell, and its energies at those charges are given the same changes. Any other charge takes the change of the nearest one that was repeated.", "No negative state was found to be stable in the gap (though the crossing (0/−1) lies only 0.27 eV inside the conduction band).", "Counting from the valence-band top, the study from r²SCAN's energies, in the same gap, has (+2/+1) at 0.58 eV; (+1/0) at 1.40 eV.", "At a charge of +2, with four unpaired electrons and 84% of the atoms' spin on one Fe, it has 4 As at 2.46 to 2.50 Å and 6 Al at 2.97 Å. At a charge of +1, with three unpaired electrons and 92% of the atoms' spin on one Fe, it has 4 As at 2.38 to 2.66 Å and 2 Al at 2.56 to 2.88 Å. At a charge of 0, with two unpaired electrons and 86% of the atoms' spin on one Fe, it has 4 As at 2.42 to 2.95 Å and 3 Al at 2.50 to 2.54 Å.", "In HSE06 some of the charge is in a band at a charge of +4 and −3, so those are left out.", "The defect's own relaxation in HSE06 gained 0.01 eV at +3, 0.01 eV at +2, 0.01 eV at +1, 0.01 eV at 0, 0.02 eV at −1, 0.02 eV at −2 and 0.33 eV at −4.", "Of that relaxation, 0.04 eV is the correction for the cell's size, mostly for the ions' polarisation beyond it. The motion and its forces are only those within the cell. By the forces that set off that motion, the phonons' mean energy is 30 meV. That makes the band 0.15 eV wide at half its height in the cold, and 0.21 eV at 300 K. The two states' parabolas cross 3.1 eV up, which is the classical barrier to capture without light. Any error in HSE06's gap passes into these energies. Stiff modes rule the phonons' mean energy, and far softer ones the atoms' motion, so that Huang–Rhys factor can't be trusted. This isn't the light of a transition within Fe's own d or f shells, which wasn't calculated. This hybrid's light, as it's calculated here, wasn't checked against measurement.", "Where Fe has a partly filled d or f shell, its levels are less sure, since its starting structures and spins come from semilocal functionals, and a hybrid too can misplace such a shell."], "on DD-RSH-CAM": ["Our DFT code then relaxed the perfect cell and eleven of the defect's structures in DD-RSH-CAM, on the same lattice. The perfect cell's atoms hardly moved. The valence-band top and the gap of 2.26 eV are DD-RSH-CAM's by our DFT code for the crystal's own cell, whose atoms were relaxed likewise, but on a k-mesh and with its symmetry kept. That hardly changed the gap. DD-RSH-CAM's share of exact exchange falls from 100% at short range to 11% at long range, which is the inverse of the crystal's electronic permittivity, and is half way between at 0.4 Å.", "At each structure's end our DFT code searched for a lower electronic state, with the net spin free. The atoms were held in that search, so it can miss a state that is lower only once they have moved. At a charge of −1 the state that counts is that search's, with three unpaired electrons, and lies 0.12 eV below the state with one unpaired electron from which the search began, which is part of its gain on relaxing. At a charge of −4 it found a state 2.14 eV lower, with a net moment of 2.0 μB, which isn't counted, since a carrier is in a band or a wide orbital there, which gains too much by exchange with itself in so small a cell.", "With r²SCAN, VASP also relaxed the states that are stable or nearly so in a larger supercell, of 96 atoms whose images lie 14.2 Å apart, and corrected them likewise. That changed their energies by −0.16 eV at +3, −0.05 eV at +2, +0.03 eV at +1, +0.02 eV at 0 and +0.02 eV at −1. DD-RSH-CAM wasn't run in that cell, and its energies at those charges are given the same changes. Any other charge takes the change of the nearest one that was repeated.", "No negative state was found to be stable in the gap (though the crossing (0/−1) lies only 0.14 eV inside the conduction band).", "Counting from the valence-band top, the study from r²SCAN's energies, in HSE06's gap of 2.2 eV, has (+2/+1) at 0.58 eV; (+1/0) at 1.40 eV. That puts (+2/+1) 1.57 eV and (+1/0) 0.75 eV below HSE06's conduction-band bottom.", "At a charge of +2, with four unpaired electrons and 90% of the atoms' spin on one Fe, it has 4 As at 2.51 Å and 6 Al at 2.97 Å. At a charge of +1, with three unpaired electrons and 97% of the atoms' spin on one Fe, it has 4 As at 2.40 to 2.67 Å and 2 Al at 2.57 to 2.89 Å. At a charge of 0, with two unpaired electrons and 77% of the atoms' spin on one Fe, it has 4 As at 2.46 to 2.95 Å and 3 Al at 2.56 Å.", "In DD-RSH-CAM some of the charge is in a band at a charge of +4, −2 and −3, so those are left out.", "The defect's own relaxation in DD-RSH-CAM gained 0.03 eV at +3, 0.05 eV at +2, 0.03 eV at +1, 0.07 eV at 0, 0.28 eV at −1 and 0.14 eV at −4.", "Of that relaxation, 0.05 eV is the correction for the cell's size, mostly for the ions' polarisation beyond it. The motion and its forces are only those within the cell. By the forces that set off that motion, the phonons' mean energy is 29 meV, and so the Huang–Rhys factor is 12. That makes the band 0.24 eV wide at half its height in the cold, and 0.34 eV at 300 K. The two states' parabolas cross 0.89 eV up, which is the classical barrier to capture without light. Any error in DD-RSH-CAM's gap passes into these energies. Stiff modes rule the phonons' mean energy, so the Huang–Rhys factor is a lower bound. This isn't the light of a transition within Fe's own d or f shells, which wasn't calculated. This hybrid's light, as it's calculated here, wasn't checked against measurement.", "Where Fe has a partly filled d or f shell, its levels are less sure, since its starting structures and spins come from semilocal functionals, and a hybrid too can misplace such a shell."]}, "run_times": ["HSE06 single point, with a search for lower states, in our DFT code, 2 runs (48 to 49 atoms): 164 to 1,129 s each on 8 vCPUs (AMD EPYC, Intel Xeon).", "HSE06 relaxation, with a search for lower states, in our DFT code, 13 runs (48 to 49 atoms): 103 to 2,338 s each on 8 vCPUs (AMD EPYC, Intel Xeon).", "HSE06 band edges of the host in our DFT code, 2 runs (8 atoms): 9 to 19 s each on 16 vCPUs (AMD EPYC, Intel Xeon).", "HSE06 relaxation of the host's own cell in our DFT code (8 atoms): 13 s on 8 vCPUs (AMD EPYC).", "DD-RSH-CAM single point, with a search for lower states, in our DFT code, 2 runs (48 to 49 atoms): 295 to 1,985 s each on 8 vCPUs (Intel Xeon).", "DD-RSH-CAM relaxation, with a search for lower states, in our DFT code, 13 runs (48 to 49 atoms): 132 to 8,803 s each on 8 vCPUs (AMD EPYC, Intel Xeon).", "DD-RSH-CAM band edges of the host in our DFT code, 2 runs (8 atoms): 11 to 12 s each on 16 vCPUs (AMD EPYC).", "DD-RSH-CAM relaxation of the host's own cell in our DFT code (8 atoms): 19 s on 8 vCPUs (AMD EPYC).", "HSE06 single point of a reference in our DFT code (1 atoms): 43 s on 8 vCPUs (AMD EPYC).", "r²SCAN single point, with a search for lower states, in our DFT code, 4 runs (48 to 49 atoms): 41 to 287 s each on 8 vCPUs (AMD EPYC, Intel Xeon).", "r²SCAN single point of a reference in our DFT code (1 atoms): 4 s on 8 vCPUs (AMD EPYC)."]}